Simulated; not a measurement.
{"formula": "Sr2MnS3", "space_group": "Pnma", "property": "electric field gradients and quadrupole couplings", "method": {"name": "r²SCAN", "program": "dft", "known_error": "In our tests on 74 crystals, none a known magnet or with a U, 83 quadrupole couplings lay typically 10% from the measured ones, but small ones can be far off, and in four salts with nearly degenerate d orbitals Fe's Mössbauer splittings were mostly 1.6 to 3 times too large."}, "notes": ["The gradients are for atoms at rest. Vzz is the tensor's principal value of largest size. A coupling is the size of eQVzz/h, for the isotope's tabulated quadrupole moment Q (Stone, IAEA, INDC(NDS)-0833, 2021). A site's number counts its element's sites in the structure's order.", "The gradients are those of the magnetic state, whose order, uneven filling of the orbitals or slight distortion can give a site a gradient or an asymmetry that the structure's symmetry forbids. Where it makes a site's atoms differ, the largest is given. An NQR line leaves out the hyperfine field of that order, which would split it.", "The remaining notes are on the crystal's structure and ground state.", "r²SCAN can choose the wrong magnetic order, or give one to a crystal that really has none."], "caution": "Some of these results are doubtful; see the notes after them.", "structure": {"cell": {"a": 8.506, "b": 4.123, "c": 16.503}, "sites": [["Sr", "4c", 0.0828, 0.25, 0.2156], ["Sr", "4c", 0.235, 0.25, 0.9576], ["Mn", "4c", 0.1194, 0.25, 0.6315], ["S", "4c", 0.0131, 0.25, 0.4015], ["S", "4c", 0.1789, 0.25, 0.7733], ["S", "4c", 0.3741, 0.25, 0.5726]], "relaxed_in": "r²SCAN", "starting_structure": "a calculated one from the Alexandria database"}, "values": {"sites": {"Sr1": {"Vzz_1e21_V_per_m2": -2.5, "asymmetry": 0.51, "isotope": "87Sr", "quadrupole_coupling_size_MHz": 18.4, "highest_NQR_line_MHz": 3.01}, "Sr2": {"Vzz_1e21_V_per_m2": -3.16, "asymmetry": 0.26, "isotope": "87Sr", "quadrupole_coupling_size_MHz": 23.3, "highest_NQR_line_MHz": 3.87}, "Mn": {"Vzz_1e21_V_per_m2": -0.66, "asymmetry": 0.91, "Vzz_axis": "at 21° to its shortest bond (to S)", "isotope": "55Mn", "quadrupole_coupling_size_MHz": 5.29, "highest_NQR_line_MHz": 1.42}, "S1": {"Vzz_1e21_V_per_m2": 3.47, "asymmetry": 0.87, "isotope": "33S", "quadrupole_coupling_size_MHz": 5.82, "highest_NQR_line_MHz": 3.26}, "S2": {"Vzz_1e21_V_per_m2": 2.52, "asymmetry": 0.37, "isotope": "33S", "quadrupole_coupling_size_MHz": 4.23, "highest_NQR_line_MHz": 2.16}, "S3": {"Vzz_1e21_V_per_m2": 2.14, "asymmetry": 0.01, "isotope": "33S", "quadrupole_coupling_size_MHz": 3.59, "highest_NQR_line_MHz": 1.8}}}, "ground_state": {"method": "r²SCAN", "program": "dft", "energy_above_hull_meV_per_atom": 21, "magnetic_order": "antiferromagnetic"}, "notes_on_the_results": {"notes": ["By Löwdin's projections, Mn's d orbitals hold 5.41 electrons, and dxy + dx²−y² − (dxz + dyz)/2 − dz² is −0.01, with z along the axis of Vzz. These counts move charge from anions to cations, so they compare only between sites with like neighbours, and to about 0.03 electron. A positive imbalance makes Vzz more positive, but uneven p orbitals, which aren't counted, often outweigh it.", "Where the asymmetry is near 1, Vzz's sign and axis say little.", "The remaining notes are on the crystal's structure and ground state.", "Without a U, the gap in r²SCAN of a compound with moments on an open d shell can be several times too narrow."]}, "run_times": {"this_property": ["r²SCAN single point with electric field gradients (48 atoms, 48 k-points, spin-polarised): 2.4 min on 16 vCPUs (AMD EPYC).", "r²SCAN single point (48 atoms, 48 k-points, spin-polarised): 3.3 min on 16 vCPUs (AMD EPYC).", "Together these used 92 vCPU-minutes."]}}